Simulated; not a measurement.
{"material": "amorphous SiO₂/largely crystalline HfO₂ with an oxide layer of 75% Pb and 25% V", "family": "dipole layers between amorphous silica and largely crystalline hafnia", "design": {"dopant": "Pb", "codopant": "V", "share": 25}, "added_cations_1e14_per_cm2": {"Pb": 5.44, "V": 1.81}, "method": "Learned potentials made this structure. NEP89 quenched the two films, and PET-MAD relaxed them, and then, with every mass set to 25 u, melted the middle of the stack at 5000 K, held it at 3200 K for 4.5 ps, cooled it to 1400 K in 9 ps and then to 100 K, and relaxed it. r²SCAN at 500 eV (PAW, Γ point, dipole correction) then relaxed it for up to 12 steps, towards 0.12 eV/Å. Atoms tagged 0 stayed where the potentials put them, and those tagged 2 moved as one body. The undoped stacks' and crystalline oxides' values were calculated beforehand in the DFT code, with the same PAW files. A threshold shift is the vacuum step of a blank, which is the same stack with a layer of HfO₂, less this stack's.", "check_against_measurements": "This method missed its check: for six elements, differences between mean shifts were 0.32 V off, where 0.25 was allowed and predicting no change gives 0.44. That supports a large change's direction, and not its size. The other quantities are unchecked. No measured shift was compared for Pb. No measured shift was compared for V.", "limits": "There is no silicon channel, gate metal or fixed charge, and the layer was put at the interface by hand. The potentials have no explicit long-range electrostatics. PET-MAD's energies favour large dipoles more than r²SCAN's do, so it probably exaggerates differences between layers. The slab's free faces can set its gap. The melt's height is fixed by an assumed volume for each oxide, which the added thickness mostly repeats.", "note": "This is one small glass. Its step scatters from glass to glass by 0.6 to 1.2 V, depending on the layer, so only the mean of many is a prediction. A state's shares are as the DFT code divides it among the atoms, and another division would give other shares.", "zero_of_the_shifts": "The blank only adds HfO₂ to HfO₂, which should shift nothing, yet its vacuum step lies 0.26 ± 0.05 V from that of the stack with no layer, for an unknown cause. So the zero of these shifts is unsure by about that much, and those from the blank were mostly more negative than the measured ones.", "threshold_shift_of_all_cells_V": {"mean": -0.784, "standard_error": 0.07, "cells": 127, "mean_from_the_stack_with_no_layer": -0.523}, "r2SCAN": {"vacuum_step_hafnia_less_silica_eV": -1.245, "slab_gap_eV": 3.155, "highest_filled_state_shares": {"O": 0.82, "Si": 0.0, "Hf": 0.02, "Pb": 0.14, "V": 0.01}, "lowest_empty_state_shares": {"O": 0.28, "Si": 0.01, "Hf": 0.01, "Pb": 0.04, "V": 0.66}, "threshold_shift_V": -0.4, "largest_force_left_eV_per_angstrom": 1.121, "dopants": {"Pb": {"effective_coordination_number": 3.09, "oxygen_bond_angstrom": 2.303, "share_of_its_oxygens_on_Si": 0.25, "share_of_its_oxygens_on_Hf": 0.56}, "V": {"effective_coordination_number": 3.82, "oxygen_bond_angstrom": 1.716, "share_of_its_oxygens_on_Si": 0.25, "share_of_its_oxygens_on_Hf": 0.25}}, "Si_O_Si_bridges": 45, "oxygens_on_one_Si": 6, "O_O_bonds": 0}, "structure_from_the_learned_potentials": {"cell_angstrom": [10.5, 10.5, 30.0], "elements": "O O O O O O Si Si Si O O O Si O Si Si Si Si O O O O O Si O O O Si O O Si O O O Si O O O Si O O Si O O O O O Si Si O Si O O O O O Si O O Si O Si O Si Si Si O O Si O O O O Hf Hf O Hf Hf O O Hf O O O Hf O O O O O O O Hf O Hf O O O O O Hf Hf O O O Hf Hf Hf O Hf O Hf O O O Hf O Hf O O O O O Hf O O O O O Hf O O Hf O Hf O O O Hf O O Hf Hf O O Pb Pb O O Pb Pb O O O O O O V Pb V O Pb O", "tags": "1100110000001101000110000111010110110110110000010000101110000101010101111222211212222121212221212122212221121111211212122121111222121111111122121111111111111111111", "positions_angstrom": [[0.672, 5.605, 12.317], [3.305, 6.974, 13.319], [2.245, 6.961, 6.155], [9.739, 0.756, 5.368], [9.875, 1.38, 10.169], [7.804, 10.174, 9.813], [4.377, 3.445, 6.936], [8.325, 4.834, 6.717], [2.793, 5.748, 7.083], [3.972, 4.904, 6.304], [1.731, 2.239, 9.007], [9.006, 8.667, 5.696], [4.865, 0.121, 12.233], [3.727, 9.492, 12.566], [6.05, 4.673, 8.945], [9.322, 10.37, 10.429], [5.438, 9.182, 6.773], [8.047, 7.608, 6.493], [8.058, 1.578, 7.139], [2.836, 5.131, 10.702], [3.401, 7.632, 10.788], [2.16, 9.079, 7.906], [0.265, 2.458, 6.945], [9.608, 6.411, 8.728], [4.755, 3.789, 8.497], [8.494, 4.909, 12.292], [2.339, 3.523, 12.793], [10.234, 8.784, 12.843], [3.973, 8.956, 6.097], [9.02, 4.708, 17.142], [6.451, 1.424, 7.017], [7.029, 4.11, 10.11], [4.123, 1.559, 12.428], [10.213, 9.863, 7.576], [9.627, 5.967, 11.874], [0.612, 3.632, 10.802], [1.187, 9.284, 5.498], [5.326, 5.939, 9.759], [2.582, 1.884, 12.798], [9.506, 5.06, 7.829], [9.477, 6.148, 10.284], [1.687, 4.502, 11.661], [5.422, 9.258, 8.416], [1.712, 4.614, 7.555], [3.032, 2.526, 6.823], [6.487, 8.022, 6.366], [5.645, 2.652, 6.305], [3.731, 6.276, 9.938], [9.346, 2.083, 6.279], [3.34, 6.514, 8.396], [2.411, 8.58, 6.37], [6.914, 4.845, 7.564], [6.136, 10.384, 13.146], [8.411, 7.38, 8.102], [0.087, 9.421, 9.96], [9.395, 9.989, 12.054], [0.829, 2.091, 10.358], [0.404, 7.352, 8.499], [8.251, 6.157, 5.78], [1.647, 2.975, 7.577], [6.047, 0.08, 6.213], [2.888, 8.153, 12.26], [5.942, 1.275, 8.55], [7.139, 4.062, 11.764], [10.173, 9.781, 5.954], [6.175, 10.382, 9.386], [8.738, 3.546, 5.795], [5.271, 10.43, 10.686], [0.667, 8.96, 8.519], [0.289, 1.534, 18.847], [1.291, 8.511, 12.409], [1.633, 1.339, 11.558], [1.752, 5.524, 17.158], [2.085, 4.431, 23.099], [9.082, 4.424, 23.105], [0.333, 0.289, 22.808], [0.339, 7.014, 24.201], [7.355, 7.986, 20.442], [3.961, 1.366, 18.975], [7.336, 5.54, 22.82], [0.367, 2.8, 20.496], [7.336, 0.29, 22.814], [5.588, 5.87, 24.632], [0.318, 3.011, 22.616], [3.835, 1.761, 24.2], [9.359, 6.911, 20.222], [2.083, 0.621, 24.618], [0.37, 4.307, 19.052], [5.582, 3.059, 24.585], [1.894, 6.934, 20.298], [2.094, 8.314, 24.564], [3.852, 8.263, 22.612], [0.33, 1.762, 24.2], [5.884, 4.833, 12.468], [3.843, 7.016, 24.2], [7.085, 9.179, 18.844], [9.089, 8.311, 24.578], [4.47, 0.572, 15.867], [2.089, 5.874, 24.624], [2.077, 3.061, 24.566], [5.589, 9.676, 23.096], [0.362, 8.234, 20.531], [9.085, 0.616, 24.625], [3.838, 0.29, 22.806], [5.593, 8.312, 24.575], [7.338, 2.63, 20.554], [5.564, 0.154, 19.38], [5.588, 4.425, 23.108], [10.235, 9.114, 14.439], [3.854, 2.741, 20.517], [2.129, 4.161, 20.937], [5.535, 5.376, 19.242], [5.58, 0.616, 24.623], [9.129, 1.628, 20.695], [9.015, 9.423, 20.855], [7.332, 1.762, 24.207], [2.076, 0.572, 17.077], [9.084, 9.675, 23.098], [7.304, 6.52, 18.944], [9.092, 5.869, 24.629], [3.843, 3.012, 22.619], [3.93, 6.617, 18.898], [3.84, 5.538, 22.815], [2.152, 0.255, 19.084], [5.602, 1.573, 20.86], [5.58, 4.133, 20.954], [3.871, 4.062, 18.975], [9.076, 3.059, 24.583], [7.331, 3.009, 22.622], [2.087, 9.68, 23.092], [2.14, 9.419, 20.956], [0.335, 5.537, 22.814], [3.817, 8.017, 20.437], [2.072, 1.635, 20.633], [2.305, 5.352, 19.072], [9.016, 4.16, 20.907], [5.817, 5.343, 17.132], [5.607, 9.396, 20.971], [9.187, 0.246, 19.089], [5.599, 6.9, 20.713], [0.333, 8.262, 22.615], [7.341, 7.016, 24.207], [8.92, 5.22, 19.129], [7.342, 8.26, 22.617], [2.82, 8.967, 15.509], [6.598, 7.672, 16.965], [0.481, 3.665, 16.772], [7.242, 3.936, 18.994], [7.279, 2.536, 12.183], [5.609, 6.716, 13.383], [7.737, 1.128, 13.738], [7.305, 1.228, 18.959], [9.014, 7.804, 16.793], [2.213, 1.202, 14.217], [0.414, 9.453, 18.974], [9.38, 7.411, 12.594], [7.562, 9.314, 15.267], [2.924, 0.187, 15.624], [7.043, 3.651, 16.684], [9.075, 9.225, 15.904], [9.206, 0.046, 17.01], [1.705, 7.114, 15.234], [3.865, 9.382, 18.982]]}, "structure_after_r2SCAN": {"cell_angstrom": [10.5, 10.5, 30.0], "elements": "O O O O O O Si Si Si O O O Si O Si Si Si Si O O O O O Si O O O Si O O Si O O O Si O O O Si O O Si O O O O O Si Si O Si O O O O O Si O O Si O Si O Si Si Si O O Si O O O O Hf Hf O Hf Hf O O Hf O O O Hf O O O O O O O Hf O Hf O O O O O Hf Hf O O O Hf Hf Hf O Hf O Hf O O O Hf O Hf O O O O O Hf O O O O O Hf O O Hf O Hf O O O Hf O O Hf Hf O O Pb Pb O O Pb Pb O O O O O O V Pb V O Pb O", "tags": "1100110000001101000110000111010110110110110000010000101110000101010101111222211212222121212221212122212221121111211212122121111222121111111122121111111111111111111", "positions_angstrom": [[0.662, 5.616, 12.309], [3.197, 7.069, 13.309], [2.245, 6.961, 6.155], [9.739, 0.756, 5.368], [9.848, 1.442, 10.092], [7.84, 10.179, 9.695], [4.377, 3.445, 6.936], [8.325, 4.834, 6.717], [2.793, 5.748, 7.083], [3.972, 4.904, 6.304], [1.731, 2.239, 9.007], [9.006, 8.667, 5.696], [4.911, 0.159, 12.227], [3.772, 9.54, 12.558], [6.05, 4.673, 8.945], [9.324, 10.421, 10.34], [5.438, 9.182, 6.773], [8.047, 7.608, 6.493], [8.058, 1.578, 7.139], [2.838, 5.187, 10.686], [3.438, 7.683, 10.755], [2.16, 9.079, 7.906], [0.265, 2.458, 6.945], [9.608, 6.411, 8.728], [4.755, 3.789, 8.497], [8.479, 5.022, 12.329], [2.365, 3.542, 12.712], [10.271, 8.916, 12.722], [3.973, 8.956, 6.097], [9.102, 5.121, 16.649], [6.451, 1.424, 7.017], [7.007, 4.144, 10.154], [4.156, 1.602, 12.24], [10.213, 9.863, 7.576], [9.631, 6.041, 11.871], [0.611, 3.676, 10.761], [1.187, 9.284, 5.498], [5.341, 5.968, 9.705], [2.63, 1.916, 12.66], [9.506, 5.06, 7.829], [9.472, 6.159, 10.279], [1.69, 4.544, 11.62], [5.422, 9.258, 8.416], [1.712, 4.614, 7.555], [3.032, 2.526, 6.823], [6.487, 8.022, 6.366], [5.645, 2.652, 6.305], [3.761, 6.315, 9.932], [9.346, 2.083, 6.279], [3.34, 6.514, 8.396], [2.411, 8.58, 6.37], [6.914, 4.845, 7.564], [6.117, 10.488, 13.237], [8.411, 7.38, 8.102], [0.101, 9.469, 9.936], [9.363, 10.08, 11.959], [0.804, 2.132, 10.327], [0.404, 7.352, 8.499], [8.251, 6.157, 5.78], [1.647, 2.975, 7.577], [6.047, 0.08, 6.213], [2.907, 8.228, 12.208], [5.942, 1.275, 8.55], [7.076, 4.251, 11.82], [10.173, 9.781, 5.954], [6.201, 10.374, 9.362], [8.738, 3.546, 5.795], [5.421, 10.384, 10.727], [0.667, 8.96, 8.519], [0.218, 2.289, 18.311], [1.316, 8.657, 12.264], [1.598, 1.362, 11.508], [1.949, 5.754, 16.658], [2.138, 5.063, 22.639], [9.135, 5.057, 22.645], [0.386, 0.922, 22.348], [0.391, 7.647, 23.74], [7.403, 8.616, 19.958], [3.997, 1.985, 18.562], [7.389, 6.172, 22.36], [0.36, 3.493, 20.02], [7.389, 0.923, 22.354], [5.64, 6.503, 24.172], [0.37, 3.643, 22.156], [3.887, 2.394, 23.74], [9.37, 7.553, 19.784], [2.136, 1.254, 24.157], [0.408, 5.035, 18.622], [5.635, 3.691, 24.125], [1.917, 7.579, 19.764], [2.146, 8.947, 24.104], [3.905, 8.896, 22.152], [0.382, 2.395, 23.739], [5.86, 5.17, 12.389], [3.896, 7.649, 23.74], [7.098, 9.843, 18.387], [9.142, 8.944, 24.117], [4.581, 0.419, 15.773], [2.142, 6.507, 24.163], [2.13, 3.693, 24.106], [5.641, 10.308, 22.636], [0.383, 8.831, 20.094], [9.138, 1.249, 24.165], [3.89, 0.923, 22.346], [5.646, 8.945, 24.115], [7.398, 3.313, 20.08], [5.626, 0.822, 18.956], [5.641, 5.058, 22.648], [10.284, 9.35, 14.285], [3.899, 3.381, 20.068], [2.203, 4.804, 20.47], [5.61, 6.014, 18.767], [5.632, 1.248, 24.163], [9.172, 2.269, 20.272], [9.028, 10.054, 20.407], [7.385, 2.395, 23.747], [2.102, 0.953, 16.747], [9.137, 10.308, 22.638], [7.324, 7.175, 18.453], [9.144, 6.501, 24.169], [3.895, 3.644, 22.159], [3.975, 7.235, 18.431], [3.893, 6.171, 22.355], [2.238, 0.831, 18.763], [5.672, 2.231, 20.417], [5.648, 4.781, 20.486], [3.955, 4.671, 18.521], [9.128, 3.692, 24.123], [7.383, 3.642, 22.162], [2.139, 10.312, 22.632], [2.218, 10.031, 20.519], [0.387, 6.169, 22.354], [3.869, 8.616, 19.999], [2.059, 2.299, 20.163], [2.374, 5.924, 18.605], [9.035, 4.829, 20.394], [5.82, 5.948, 16.59], [5.65, 10.031, 20.527], [9.202, 0.876, 18.687], [5.646, 7.526, 20.242], [0.385, 8.894, 22.154], [7.393, 7.648, 23.747], [8.947, 5.916, 18.553], [7.395, 8.893, 22.157], [2.686, 9.05, 15.515], [5.898, 8.6, 16.555], [0.467, 3.861, 16.429], [7.289, 4.601, 18.488], [7.125, 2.778, 12.415], [5.429, 6.705, 13.76], [7.792, 1.201, 13.712], [7.354, 1.911, 18.484], [9.705, 8.073, 16.822], [2.327, 1.2, 14.066], [0.46, 10.178, 18.656], [9.446, 7.516, 12.534], [7.682, 9.095, 15.235], [2.971, 0.227, 15.475], [7.083, 4.207, 16.192], [9.252, 9.345, 15.818], [9.226, 0.372, 16.657], [1.459, 7.233, 15.033], [3.939, 9.988, 18.56]]}, "run_times": ["melt and quench of 2 cells with the learned potential PET-MAD, 64 runs (163 atoms): 3,244 to 5,828 s each on 4 vCPUs (AMD EPYC, Intel Xeon).", "r²SCAN relaxation, 127 runs (163 atoms): 108 to 819 s each on 16 vCPUs (AMD EPYC, Intel Xeon).", "HSE06 single point, 4 runs (163 atoms): 756 to 891 s each on 16 vCPUs (AMD EPYC)."]}